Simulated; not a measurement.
{"formula": "C10H8N8", "space_group": "P-1", "property": "orbital make-up of the electronic states", "method": {"name": "r²SCAN+rVV10, with Löwdin's projections of the states", "program": "our DFT code", "known_error": "In our tests on 61 crystals, our DFT code and VASP agreed within 0.05 eV on a centre and 1 point on a share nine times in ten, but another choice of orbitals often changes a share by 10 to 60% of itself, and typically moves a centre by 0.1 eV, or by 0.3 for an early metal's d and 0.7 for a metal's p."}, "notes": ["Our DFT code projects the states on free atoms' orbitals, made orthogonal by Löwdin's method, and our own script averages over energy, so counts and shares are approximate.", "A shell's centre is the mean energy of the middle 80% of its filled states, over all its element's atoms, and its marks are the means around their 10% and 90% points. Its count includes its share of the bonds, so a formally empty shell has one too.", "What a shell has below the lowest energy that is counted, as in the 2s bands of N, O and F, is left out, so its count can be short.", "Energies are from the valence-band top, and states are counted down to −12 eV. A shell may have gaps between its marks, so its centre is a mean and needn't be a level. Weight in a distant band can pull a mark far out, and the centre too.", "The shares of the highest filled and the lowest empty state are means over any states that are degenerate with them. Those within 0.3 eV can differ, since a flatter band nearby can outweigh that state.", "The rest of the states lies in shells that aren't named, such as most elements' outer s, or in no orbital, as between the atoms.", "The remaining notes are on the crystal's structure and ground state.", "In a crystal of molecules, the gap in r²SCAN+rVV10 was typically 35 to 45% narrower than by G₀W₀ in our tests."], "values": {"filled_shells": {"C 2p": {"electrons_per_atom": 2.5, "centre_eV": -5.36, "lower_mark_eV": -9.7, "upper_mark_eV": -1.0}, "H 1s": {"electrons_per_atom": 0.6, "centre_eV": -6.16, "lower_mark_eV": -9.7, "upper_mark_eV": -3.2}, "N 2p": {"electrons_per_atom": 3.4, "centre_eV": -4.12, "lower_mark_eV": -9.2, "upper_mark_eV": -0.5}}, "shares_within_0.3_eV_of_the_valence_band_top_percent": {"N 2p": 53, "C 2p": 37, "H 1s": 2, "the rest": 8}, "shares_within_0.3_eV_of_the_conduction_band_bottom_percent": {"N 2p": 52, "C 2p": 44, "the rest": 4}, "shares_of_the_highest_filled_state_percent": {"N 2p": 53, "C 2p": 40, "H 1s": 1, "the rest": 6}, "shares_of_the_lowest_empty_state_percent": {"N 2p": 54, "C 2p": 42, "the rest": 4}}, "structure": {"cell": {"a": 6.16, "b": 6.502, "c": 12.774, "alpha": 83.64, "beta": 80.08, "gamma": 72.21}, "sites": [["C", "2i", 0.0112, 0.2429, 0.4998], ["C", "2i", 0.0689, 0.2304, 0.9648], ["C", "2i", 0.1246, 0.1926, 0.5897], ["C", "2i", 0.1423, 0.2243, 0.3939], ["C", "2i", 0.2221, 0.7167, 0.3033], ["C", "2i", 0.2378, 0.2361, 0.1085], ["C", "2i", 0.2394, 0.2211, 0.2225], ["C", "2i", 0.2639, 0.2536, 0.8973], ["C", "2i", 0.3343, 0.6747, 0.3924], ["C", "2i", 0.4323, 0.2644, 0.0405], ["H", "2i", 0.078, 0.7822, 0.0677], ["H", "2i", 0.195, 0.7806, 0.7687], ["H", "2i", 0.2687, 0.7144, 0.6416], ["H", "2i", 0.2711, 0.258, 0.8118], ["H", "2i", 0.3109, 0.1283, 0.5811], ["H", "2i", 0.3184, 0.6969, 0.2235], ["H", "2i", 0.423, 0.7189, 0.9268], ["H", "2i", 0.5207, 0.6229, 0.3845], ["N", "2i", 0.008, 0.2152, 0.6876], ["N", "2i", 0.0541, 0.2498, 0.3006], ["N", "2i", 0.0541, 0.2207, 0.0705], ["N", "2i", 0.1758, 0.6886, 0.7135], ["N", "2i", 0.2193, 0.6923, 0.4907], ["N", "2i", 0.3708, 0.18, 0.3725], ["N", "2i", 0.4307, 0.1769, 0.2664], ["N", "2i", 0.4457, 0.2721, 0.9355]], "relaxed_in": "r²SCAN+rVV10", "starting_structure": "a measured one from the Crystallography Open Database"}, "ground_state": {"method": "r²SCAN+rVV10", "program": "our DFT code", "energy_above_hull_meV_per_atom": 288, "magnetic_order": "none"}, "notes_on_the_results": {"notes": ["The remaining notes are on the crystal's structure and ground state.", "Its volume ends 6% smaller than in the measured structure from which it began. The calculation leaves out thermal and zero-point expansion."]}, "run_times": {"this_property": ["Our DFT code, r²SCAN+rVV10 single point with density of states (52 atoms, 60 k-points, 450-point k-mesh for the density of states): 82 s on 16 vCPUs (AMD EPYC)."]}}